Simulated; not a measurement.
{"formula": "CuMnGaS4", "space_group": "P4_122", "property": "Bader charges", "method": {"name": "r²SCAN, with Bader's analysis of the density", "program": "our DFT code", "known_error": "In our tests on over 100 crystals, our DFT code's and VASP's mean charges of an element differed by 0.01 e in the median, and by about 0.3 e at most, in perchlorates, where our DFT code's match a calculation with all the electrons."}, "notes": ["Sites are numbered by element in the order of the structure's list, and are given only where an element's atoms differ by 0.05 e or more.", "A Bader charge is not an oxidation state: in a salt it's usually smaller, and in an alloy it also counts how the atoms share the space.", "Our own script averages the atoms' charges, and gives any maximum of the density on a bond between two like atoms of a non-metal or metalloid to those atoms.", "The remaining notes are on the crystal's structure and ground state.", "r²SCAN can choose the wrong magnetic order, or give one to a crystal that really has none."], "caution": "The crystal's structure or ground state is in some doubt; see the notes after the results.", "values": {"mean_charges_e": {"Cu": 0.62, "Mn": 1.35, "Ga": 1.38, "S": -0.83}, "charges_of_unlike_sites_e": {"S1": -0.81, "S2": -0.86}, "mean_basin_volumes_Å3": {"Cu": 13.6, "Mn": 9.2, "Ga": 10.2, "S": 22.1}}, "structure": {"cell": {"a": 7.012, "c": 9.856}, "sites": [["Cu", "4c", 0.2487, 0.2487, 0.375], ["Mn", "4a", 0, 0.2438, 0], ["Ga", "4b", 0.5, 0.2525, 0], ["S", "8d", 0.0108, 0.2427, 0.7611], ["S", "8d", 0.2411, 0.4818, 0.9972]], "relaxed_in": "r²SCAN", "starting_structure": "a calculated one from the Open Quantum Materials Database"}, "ground_state": {"method": "r²SCAN", "program": "our DFT code", "energy_above_hull_meV_per_atom": 36, "magnetic_order": "antiferromagnetic"}, "notes_on_the_results": {"notes": ["The remaining notes are on the crystal's structure and ground state.", "Without a U, the gap in r²SCAN of a compound with moments on an open d shell can be several times too narrow."]}, "run_times": {"this_property": ["Our DFT code, r²SCAN single point with Bader charges (56 atoms, 48 k-points, spin-polarised): 5.3 min on 16 vCPUs (AMD EPYC)."]}}